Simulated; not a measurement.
{"formula": "BaP6N12H4", "space_group": "Fmm2", "property": "relaxed structure and formation energy", "method": {"name": "r²SCAN", "program": "dft", "known_error": "On compounds other than oxides and halides in our tests, it missed measured formation enthalpies by 0.06 eV per atom and volumes by 1.6% on average. Its competing phases and elements may have used any of our builds. Put on one zero, their energies agreed within 0.13 meV per atom in nine of ten, but about one magnetic run in fifty ended in another state."}, "notes": ["A learned potential took the relaxation's first steps, and DFT finished it. No distortion of lower symmetry was looked for, except any that an order of spins or orbitals brings, so the crystal may be unstable against one.", "The hull is built from a list of measured and predicted phases of these elements, in the same method. Most of those were relaxed by a learned potential and then loosely by DFT, which in a few left the potential's cell as it was.", "A label such as P1 counts that element's sites, in the structure's order.", "The formation energy is relative to bcc Ba, black P (measured enthalpies usually start from red P or else from white P, which lies higher), N₂ molecules and H₂ molecules.", "Our list of phases has no other structure of this formula, so none was compared.", "The gap in r²SCAN is typically 20 to 30% too narrow, by our tests."], "values": {"formation_energy_eV_per_atom": -0.684, "energy_above_hull_meV_per_atom": 0, "cohesive_energy_eV_per_atom": 4.56, "band_gap_eV": 4.86, "gap_is_direct": true, "least_direct_gap_eV": 4.86, "density_g_per_cm3": 3.19, "volume_Å3_per_atom": 11.21, "magnetic_order": "none", "dimensions_of_bonding": 3, "is_polar": true, "nearest_neighbours_Å": {"N–H": 1.02, "P–N": 1.59, "Ba–N": 2.81}, "neighbours": {"Ba": "8 N (4 at 2.81, 2 at 2.82 and 2 at 3.34 Å) [4 more N at 3.59 Å]", "P1 and P2": "4 N at 1.59 to 1.70 Å", "N1": "2 P at 1.60 Å (127° apart) and 2 Ba at 2.82 and 3.34 Å", "N2": "2 P at 1.59 and 1.61 Å (137° apart)", "N3": "1 H at 1.02 Å and 2 P at 1.67 and 1.70 Å (P–N–P 130°)", "N4": "2 P at 1.60 and 1.61 Å (132° apart) and 1 Ba at 2.81 Å", "H": "1 N at 1.02 Å, facing 1 N at 2.43 Å (N–H···N 163°)"}, "shortest_distances_of_other_pairs_Å": {"Ba–P": 3.7}, "lowest_mixture_of_other_formulas": [{"formula": "PN2H", "space_group": "P2_12_12_1", "share_of_atoms": 0.696, "formation_energy_eV_per_atom": -0.476, "structure_is_from": "the Materials Project"}, {"formula": "BaP2N4", "space_group": "Pa-3", "share_of_atoms": 0.304, "formation_energy_eV_per_atom": -1.043, "structure_is_from": "the Materials Project"}], "energy_above_that_mixture_meV_per_atom": -35}, "structure": {"cell": {"a": 8.791, "b": 23.537, "c": 4.986}, "sites": [["Ba", "4a", 0, 0, 0.0004], ["P", "8c", 0, 0.2155, 0.4402], ["P", "16e", 0.163, 0.1019, 0.4876], ["N", "8c", 0, 0.0763, 0.5645], ["N", "8c", 0, 0.2293, 0.1239], ["N", "16e", 0.1469, 0.1735, 0.5135], ["N", "16e", 0.2052, 0.0824, 0.1876], ["H", "16e", 0.25, 0.1933, 0.0077]], "relaxed_in": "r²SCAN", "before_relaxation": {"source": "a guess, made by putting other elements into another crystal's structure, and relaxing or resizing it with learned potentials", "space_group": "Fmm2", "cell": {"a": 8.772, "b": 23.566, "c": 4.975}, "sites": [["Ba", "4a", 0, 0, 0], ["P", "8c", 0, 0.2156, 0.4402], ["P", "16e", 0.163, 0.1024, 0.4888], ["N", "8c", 0, 0.077, 0.5684], ["N", "8c", 0, 0.2289, 0.1226], ["N", "16e", 0.1474, 0.174, 0.5168], ["N", "16e", 0.2036, 0.0831, 0.1871], ["H", "16e", 0.2493, 0.1936, 0.0064]]}}, "notes_on_the_results": {"notes": ["Through its 8 N, Ba shares edges with 2 Ba and 4 P, and corners with 8 P. Through its 4 N, P1 shares corners with 4 P (P–N–P 130 to 137°). Through its 4 N, P2 shares an edge with 1 Ba, and corners with 2 Ba and 4 P (P–N–P 127 to 132°).", "The relaxed crystal is itself among the listed phases, one built by analogy with a form of SrP₆N₁₂H₄.", "No moments survive from a start with parallel spins.", "The band gap is direct, at the zone-boundary point k = (0, 1, 0). Here k is in the reciprocal axes of the conventional cell."]}, "run_times": {"relaxation_and_ground_state": ["The learned potential PET-MAD, first guess at the structure, which DFT may not use (23 atoms): 15 s on 4 vCPUs (AMD EPYC).", "r²SCAN single point (23 atoms, 36 k-points, spin-polarised): 28 s on 4 vCPUs (Intel Xeon).", "r²SCAN single point (23 atoms, 243 k-points): 16 s on 16 vCPUs (AMD EPYC).", "r²SCAN relaxation (23 atoms, 36 k-points, 6 steps): 13 s on 16 vCPUs (Intel Xeon).", "r²SCAN single point with band energies (23 atoms, 36 k-points, bands at 74 k-points): 16 s on 16 vCPUs (Intel Xeon).", "r²SCAN single point with band energies (23 atoms, 36 k-points, bands at 29 k-points): 27 s on 4 vCPUs (Intel Xeon).", "Together these used 17 vCPU-minutes."]}}